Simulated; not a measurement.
{"formula": "BaSrNiIr", "space_group": "R3m", "property": "plasma frequency and Fermi velocity", "method": {"name": "r²SCAN+rVV10", "program": "The DFT code and BoltzTraP2 26.3.1", "known_error": "In our tests on 28 metals, its plasma frequencies missed the measured ones by 13% in the median and were mostly too high, most of all in the magnets Fe and FeSn, at 1.7 and 2.6 times the measured."}, "notes": ["BoltzTraP2 interpolated the bands from 614 irreducible k-points. The sums over the Fermi surface are at 300 K, without spin–orbit coupling, averaged over magnetic domains. The plasma frequency is Drude's, unscreened. All electrons are taken to have one mean free path λ, which isn't calculated. Correlations that make electrons heavier are left out.", "These are the figures of the magnetic order that is given, and can change much with that order."], "caution": "The crystal's structure or ground state is in some doubt; see the notes after the results.", "values": {"plasma_frequency_eV": 1.77, "rms_fermi_velocity_1e5_m_per_s": 2.13, "resistivity_times_mean_free_path_1e-16_ohm_m2": 39.1, "lowest_plasma_frequency_eV": 1.37, "highest_plasma_frequency_eV": 1.94, "resistivity_times_mean_free_path_along_best_axis_1e-16_ohm_m2": 30.8, "resistivity_times_mean_free_path_along_worst_axis_1e-16_ohm_m2": 83.9}, "structure": {"cell": {"a": 4.205, "c": 24.865}, "sites": [["Ba", "3a", 0, 0, 0], ["Sr", "3a", 0, 0, 0.1618], ["Ni", "3a", 0, 0, 0.4176], ["Ir", "3a", 0, 0, 0.7498]], "relaxed_in": "r²SCAN+rVV10", "starting_structure": "a calculated one from the Alexandria database"}, "ground_state": {"method": "r²SCAN+rVV10", "program": "dft", "energy_above_hull_meV_per_atom": 13, "magnetic_order": "antiferromagnetic"}, "notes_on_the_results": {"notes": ["The plasma frequency is 1.94 eV in the ab plane and 1.37 along c, with a root mean square of 1.77. On their own k-mesh, these sums have 0.84 states per eV and atom at the Fermi level.", "The resistivity times λ is 30.8 × 10⁻¹⁶ Ω m² in the ab plane and 83.9 along c, with a harmonic mean of 39.1.", "The remaining notes are on the crystal's structure and ground state.", "Each spin is spread over several atoms or lies between them. The spin density's absolute value adds up to 0.47 μB per formula unit, and the moments within atomic spheres, without their signs, to 0.03. The state that counts as parallel spins has a net moment of 0.60 μB per formula unit. DFT often gives a metal weak moments that the real one lacks, so this one's may not be real.", "In its magnetic order, a distortion strains the crystal by up to 1.4% and shifts atoms by up to 0.05 Å, which is averaged out in the structure that is given.", "A further run with spin–orbit coupling ended with markedly other moments than the ground state's, which may or may not be the coupling's doing."]}, "run_times": {"this_property": ["r²SCAN+rVV10 single point with band energies, 5 runs (8 atoms, 1,024 k-points, spin-polarised): from 2.6 min (bands at 82 k-points) to 6.1 min (bands at 320 k-points) on 16 vCPUs (Intel Xeon), summing to 20 min.", "BoltzTraP2, band interpolation and Boltzmann transport, 3 runs (8 atoms): from 5 s (14 bands, 262 irreducible k-points) to 8 s (16 bands, 614 irreducible k-points) on 16 vCPUs, summing to 19 s.", "Together these used 5.5 vCPU-hours."]}}